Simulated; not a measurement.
{"subject": "Diffusion of one Pt adatom on V(110)", "series": ["Adatoms on V(110), in which the adatom changes", "Pt adatoms on metals' bcc (110) faces, in which the substrate's metal changes"], "substrate": "The cell has V₆₄ and one adatom, in 10.25 × 10.25 Å at 109°, and is 21.7 Å high. It was cut from the bcc crystal (a = 2.959 Å in PBEsol), with close-packed rows along x, and its lowest 32 atoms are held. The clean slab was relaxed in each semilocal method, also from one random shake, which found nothing lower by over 0.02 eV. No other reconstruction was tried, whatever the real face does.", "method": {"PBEsol": "Plane-wave PAW in the DFT code, with a cutoff of 420 eV (the middle of a smooth one), 3 × 3 k-points centred on Γ, Gaussian smearing of 0.15 eV extrapolated to zero, and a dipole correction. Sites and saddles were run without spin, unless a test of each found a lower magnetic state. Each site and saddle is converged to 0.03 eV/Å on DFT's own forces, and each saddle's DFT curvature along its path is negative or nearly zero, unless a doubt says otherwise. Forces had an SCF tolerance of 1e-6 eV an atom, which is looser than the default. Each energy had the default, and the program's search for lower electronic states. In a magnetic slab that search keeps the order of the slab's moments.", "r²SCAN+rVV10": "Converged in the same way at its own lattice constant (+0.6%), with a cutoff of 570 eV. Its points began at PBEsol's, and it had no search of its own for other sites or paths.", "RPBE": "Converged in the same way at its own lattice constant (+2.1%), with a cutoff of 420 eV. Its points began at PBEsol's, and it had no search of its own for other sites or paths.", "search": "The learned potential PET-OMat-S v1.0.0 and then PET-OMAD-S v1.0.0, corrected to this case's 10 PBEsol points, proposed the structures. From 6 unlike places it found 1 site and traced 2 paths between sites, and 2 exchanges with one surface atom, of which DFT followed the lowest if it came within about 0.6 eV of the hops. Every energy here is DFT's, but which sites a saddle joins, and the stability of each point in other directions, rest on that corrected potential. An exchange that DFT didn't follow can still end far below the adatom's lowest site.", "left_out": "The energies have no zero-point or thermal part, and no spin–orbit coupling. The cell is neutral, and the surface has no defects but those named."}, "known_errors": ["Against 87 measured barriers on flat faces, mostly of metals, r²SCAN+rVV10's median error is 26% (0.08 eV), more often too high than too low, which misses our mark of 20%. Between cases that share an adatom or a substrate and differ by over 0.1 eV, it has the right order in 169 of 186 pairs, with a mean error of 47% of the mean difference. The measurements have errors too, and those of different laboratories sometimes differ severalfold. On the 67 that all three have, the median errors are 25% in r²SCAN+rVV10, 26% in PBEsol and 19% in RPBE.", "Against 26 measured adsorption energies of metal atoms, nearly all on metals, r²SCAN+rVV10's median error is 26% (0.53 eV; always guessing the measured median gives 15%), and it binds too strongly in 21. That misses our mark of 10%.", "A harder search from other starts, begun on another potential, was made for 24 random cases of this sort. It changed none of 31 barriers by over 0.03 eV, and 2 more had a value in only one of the searches. Rearranged structures are only met by chance, and it met one over 0.1 eV below the usual search's lowest in 1 of those cases. In one its lowest site was 1.6 eV (20%) higher.", "In 15 random cases on flat metals, two more layers with a finer k-mesh and more vacuum changed barriers by a mean of 0.01 eV (2% of their mean size) and at most 0.03 eV, and adsorption energies by a mean of 0.04 eV (1% or less of their mean size) and at most 0.14 eV. In 1 case the larger cell gave no barrier. In one more the two cells' lowest sites were unlike structures, 2.8 eV apart.", "In 11 random cases on flat metals, a wider cell changed barriers by a mean of 0.01 eV (3% of their mean size) and at most 0.07 eV, and adsorption energies by a mean of 0.04 eV (1% of their mean size) and at most 0.11 eV. In one more the two cells' lowest sites were unlike structures, 1.1 eV apart."], "meanings": "An adsorption energy is from the clean slab and the free atom, and is negative where the atom binds. A barrier for hopping is the highest saddle on the lowest route that was found from the adatom's lowest site to a copy of it, less that site's energy. A structure counts as rearranged, and not as a site, if an atom of the slab has left its place, or if the adatom lies over 2 Å below where it would touch the slab from above (by covalent radii).", "doubts": ["Some of these results are doubtful; see the notes after them."], "energies_eV": {"barrier for hopping, in the easiest direction": {"PBEsol": 0.456, "r²SCAN+rVV10": 0.484, "RPBE": 0.433}, "adsorption energy": {"PBEsol": -7.466, "r²SCAN+rVV10": -7.153, "RPBE": -6.315}}, "agreement_between_methods": ["The barrier for hopping spans 0.051 eV among these 3 methods, or 11% of their mean size.", "The adsorption energy spans 1.151 eV among these 3 methods, or 16% of their mean size.", "They agree on the sign of each energy that more than one of them gives."], "rates_per_second": {"about": "At 25, 100, 250 and 400 °C, for crossing one copy of that saddle from the site that its barrier counts from, by transition-state theory with no tunnelling or recrossing. Every method takes PBEsol's prefactors, which treat the adatom alone, on a held slab, as a quantum harmonic oscillator. The prefactors haven't been checked against measurements, and an error of 0.1 eV in a barrier changes a rate 49-fold at 25 °C and 5.6-fold at 400 °C.", "hopping, in the easiest direction": {"prefactor": "1.3e12, 1.3e12, 1.3e12, 1.3e12 (from vibrations of 1.3, 2.7 and 4.5 THz at the site, and 2.6 and 4.5 THz across the saddle)", "PBEsol": "2.6e4, 9.2e5, 5.4e7, 5.1e8", "r²SCAN+rVV10": "8.8e3, 3.9e5, 2.9e7, 3.2e8", "RPBE": "6.4e4, 1.9e6, 9.0e7, 7.6e8", "fastest_over_slowest": "7.3, 4.9, 3.1, 2.4"}}, "routes_in_PBEsol": {"barrier for hopping, in the easiest direction": "Routes of this height span the whole plane. On the corrected potential one of them has 1 move, of 2.6 Å, and advances by (0.8, -2.4) Å."}, "sites_and_saddles_in_PBEsol": {"lowest site": {"place": "a long bridge (the lattice's own site)", "nearest_neighbours_A": "2 V at 2.38, 2 V at 2.69", "height_over_the_clean_slab's_outermost_atom_A": 1.82, "most_displaced_atom_of_the_slab": "V, by 0.10 Å", "adatom's_Bader_charge_e": -0.95, "adatom's_Hirshfeld_moment_muB": 0.0, "change_in_the_work_function_eV": -0.18, "atoms_around_the_adatom_A": "Pt 0.00 0.00 0.00; V 0.90 1.28 -1.80; V -0.90 -1.27 -1.80; V 1.68 -1.19 -1.72; V -1.69 1.19 -1.73; V 0.00 0.00 -3.80; V 0.02 -3.62 -1.81; V 3.42 1.19 -1.81; V -3.42 -1.18 -1.81; V -0.02 3.62 -1.81"}, "saddle of the hop": {"energy_over_the_lowest_site_eV": 0.456, "place": "a short bridge", "nearest_neighbours_A": "2 V at 2.35", "height_over_the_clean_slab's_outermost_atom_A": 1.82, "most_displaced_atom_of_the_slab": "V, by 0.18 Å", "adatom's_Bader_charge_e": -0.94, "adatom's_Hirshfeld_moment_muB": 0.0, "change_in_the_work_function_eV": -0.17, "adatom's_rough_share_of_the_motion_along_the_path": 0.93, "atoms_around_the_adatom_A": "Pt 0.00 0.00 0.00; V 0.53 -1.34 -1.85; V -0.54 1.34 -1.85; V 2.02 1.16 -1.70; V -2.02 -1.16 -1.70; V 3.01 -1.24 -1.79; V -3.01 1.24 -1.79; V 1.28 0.01 -3.79; V -1.28 -0.01 -3.79"}}, "clean_surface": {"work_function_eV": {"PBEsol": 4.88, "r²SCAN+rVV10": 4.93, "RPBE": 4.61}, "top_layer's_d_band_centre_from_the_Fermi_level_eV": {"PBEsol": {"V": 0.76}}, "largest_Hirshfeld_moment_of_an_atom_muB": {"PBEsol": 0.0, "r²SCAN+rVV10": 1.69, "RPBE": 0.61}}, "free_atom": {"moment_muB": {"PBEsol": 2.0, "r²SCAN+rVV10": 2.0, "RPBE": 2.0}, "has_fractional_occupations_in": ["PBEsol"]}, "notes_on_the_results": {"doubts": ["The clean slab is magnetic in r²SCAN+rVV10 (up to 1.69 μB on an atom) and RPBE (up to 0.61 μB on an atom), but not in PBEsol. That magnetism may be an error of the functional, which its values then carry."]}, "run_times": ["r²SCAN+rVV10 relaxation of a bulk metal in the DFT code (1 atoms): 10 s on 8 vCPUs (AMD EPYC).", "r²SCAN+rVV10 relaxation of a clean slab (64 atoms): 3,314 s on 16 vCPUs (AMD EPYC).", "PBEsol relaxation of a bulk metal in the DFT code (1 atoms): 11 s on 8 vCPUs (AMD EPYC).", "PBEsol relaxation of a clean slab, 2 runs (64 atoms): 143 to 254 s each on 16 vCPUs (AMD EPYC).", "search for sites and paths on the learned potential PET-OMat-S v1.0.0 (65 atoms): 88 s on 8 vCPUs (Intel Xeon).", "PBEsol single points that steer the search in the DFT code, 3 runs (65 atoms): 10 to 15 s each on one H100.", "search for sites and paths on the learned potential PET-OMAD-S v1.0.0, corrected to the DFT points so far, 2 runs (65 atoms): 128 to 192 s each on 8 vCPUs (Intel Xeon).", "PBEsol points that settle a minimum, and its search for lower states, in the DFT code (65 atoms): 36 s on one H100.", "PBEsol points that settle a saddle, and its search for lower states, in the DFT code (65 atoms): 45 s on one H100.", "PBEsol single point of a clean slab, with the search for lower states, in the DFT code (64 atoms): 211 s on 16 vCPUs (AMD EPYC).", "PBEsol states of a free atom in the DFT code (1 atoms): 16 s on 8 vCPUs (AMD EPYC).", "PBEsol single points for the adatom's vibrations in the DFT code, 2 runs (65 atoms): 20 to 21 s each on one H100.", "r²SCAN+rVV10 single point of a clean slab, with the search for lower states, in the DFT code (64 atoms): 36 s on one H100.", "r²SCAN+rVV10 states of a free atom in the DFT code (1 atoms): 323 s on 8 vCPUs (AMD EPYC).", "r²SCAN+rVV10 points that settle a minimum, and its search for lower states, in the DFT code (65 atoms): 77 s on one H100.", "r²SCAN+rVV10 points that settle a saddle, and its search for lower states, in the DFT code (65 atoms): 67 s on one H100.", "RPBE relaxation of a bulk metal in the DFT code (1 atoms): 10 s on 8 vCPUs (AMD EPYC).", "RPBE relaxation of a clean slab, 2 runs (64 atoms): 353 to 383 s each on 16 vCPUs (AMD EPYC).", "RPBE single point of a clean slab, with the search for lower states, in the DFT code (64 atoms): 347 s on 16 vCPUs (AMD EPYC).", "RPBE states of a free atom in the DFT code (1 atoms): 24 s on 8 vCPUs (AMD EPYC).", "RPBE points that settle a minimum, and its search for lower states, in the DFT code (65 atoms): 41 s on one H100.", "RPBE points that settle a saddle, and its search for lower states, in the DFT code (65 atoms): 47 s on one H100."]}